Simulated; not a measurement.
{"formula": "CaCu2O4", "space_group": "Pbcm", "property": "Bader charges", "method": {"name": "r²SCAN, with Bader's analysis of the density", "program": "our DFT code", "known_error": "In our tests on over 100 crystals, our DFT code's and VASP's mean charges of an element differed by 0.01 e in the median, and by about 0.3 e at most, in perchlorates, where our DFT code's match a calculation with all the electrons."}, "notes": ["Sites are numbered by element in the order of the structure's list, and are given only where an element's atoms differ by 0.05 e or more.", "A Bader charge is not an oxidation state: in a salt it's usually smaller, and in an alloy it also counts how the atoms share the space.", "Our own script averages the atoms' charges, and gives any maximum of the density on a bond between two like atoms of a non-metal or metalloid to those atoms.", "The remaining notes are on the crystal's structure and ground state.", "In our tests on oxides and fluorides of Cu or Ag that is beyond divalent, the gap in r²SCAN was typically 45 to 65% narrower than HSE06's, which may itself be too wide."], "values": {"mean_charges_e": {"Ca": 1.62, "Cu": 1.28, "O": -1.05}, "charges_of_unlike_sites_e": {"O1": -1.05, "O2": -1.11, "O3": -1.01}, "mean_basin_volumes_Å3": {"Ca": 11.2, "Cu": 9.7, "O": 12.3}}, "structure": {"cell": {"a": 3.409, "b": 10.147, "c": 9.22}, "sites": [["Ca", "4d", 0.0969, 0.1551, 0.25], ["Cu", "8e", 0.368, 0.6123, 0.5688], ["O", "4c", 0.9297, 0.25, 0], ["O", "4d", 0.3972, 0.8133, 0.25], ["O", "8e", 0.3854, 0.542, 0.1121]], "relaxed_in": "r²SCAN", "starting_structure": "a calculated one from the Alexandria database"}, "ground_state": {"method": "r²SCAN", "program": "our DFT code", "energy_above_hull_meV_per_atom": 24, "magnetic_order": "none"}, "notes_on_the_results": {"notes": ["The remaining notes are on the crystal's structure and ground state.", "The crystal lies 24 meV per atom above another structure of this formula, one from the Materials Project in space group I4_1/a."]}, "run_times": {"this_property": ["Our DFT code, r²SCAN single point with Bader charges (28 atoms, 126 k-points): 18 s on 16 vCPUs (AMD EPYC)."]}}